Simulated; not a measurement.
{"formula": "LaCeH4", "space_group": "P4/mmm", "property": "electric field gradients and quadrupole couplings", "method": {"name": "r²SCAN", "program": "dft", "known_error": "In our tests on 74 crystals, none a known magnet or with a U, 83 quadrupole couplings lay typically 10% from the measured ones, but small ones can be far off, and in four salts with nearly degenerate d orbitals Fe's Mössbauer splittings were mostly 1.6 to 3 times too large."}, "notes": ["The gradients are for atoms at rest. Vzz is the tensor's principal value of largest size. A coupling is the size of eQVzz/h, for the isotope's tabulated quadrupole moment Q (Stone, IAEA, INDC(NDS)-0833, 2021).", "Spin–orbit coupling is left out, which can move the gradients at and beside Ce. In our tests it moved some heavy elements' by next to nothing, and Bi's in Bi₂Se₃ by over half.", "Our tests had no ²H.", "The remaining notes are on the crystal's structure and ground state.", "r²SCAN leaves the 4f electron of trivalent Ce at the Fermi level, which can make an insulator a metal. A partly filled 4f shell has several states in r²SCAN, and a calculation can end in one that is up to 0.1 eV per atom above the lowest.", "r²SCAN can give a metal moments that are too large, or that the real one lacks, and can choose the wrong order."], "caution": "Some of these results are doubtful; see the notes after them.", "structure": {"cell": {"a": 3.971, "c": 5.586}, "sites": [["La", "1a", 0, 0, 0], ["Ce", "1d", 0.5, 0.5, 0.5], ["H", "4i", 0, 0.5, 0.2565]], "relaxed_in": "r²SCAN", "starting_structure": "a calculated one from the Open Quantum Materials Database"}, "values": {"sites": {"La": {"Vzz_1e21_V_per_m2": -1.17, "asymmetry": 0.08, "Vzz_axis": "along c", "isotope": "139La", "quadrupole_coupling_size_MHz": 5.81, "highest_NQR_line_MHz": 1.24}, "Ce": {"Vzz_1e21_V_per_m2": null}, "H": {"Vzz_1e21_V_per_m2": 0.03}}}, "ground_state": {"method": "r²SCAN", "program": "dft", "energy_above_hull_meV_per_atom": 0, "magnetic_order": "antiferromagnetic"}, "notes_on_the_results": {"notes": ["In 10²¹ V/m², Vzz comes out as −0.87 (asymmetry 0.91) at Ce. That isn't given as a value, since the f shell may be partly filled, and this calculation can't be relied on for which of its orbitals are filled.", "At La, a coarser mesh of k-points changes the gradient by 6%.", "At H, a coarser mesh of k-points may change the gradient by up to a quarter, or by 0.04 × 10²¹ V/m² where it is small.", "At H the asymmetry comes out as 0.51, and 2H's coupling and highest NQR line as 0.0019 and 0.0017 MHz. Only Vzz is given as a value, and it shows only that the gradient is near zero, since in a metal so small a one may be mostly the k-mesh's noise.", "The gradients are those of the magnetic state, whose order, uneven filling of the orbitals or slight distortion can give a site a gradient or an asymmetry that the structure's symmetry forbids. Where it makes a site's atoms differ, the largest is given. Vzz runs from −0.02 to +0.03 at H. An NQR line leaves out the hyperfine field of that order, which would split it.", "Where the asymmetry is near 1, Vzz's sign and axis say little.", "The remaining notes are on the crystal's structure and ground state.", "In its magnetic order, a distortion strains the crystal by up to 0.2%, which is averaged out in the structure that is given."]}, "run_times": {"this_property": ["r²SCAN single point with electric field gradients, 2 runs (12 atoms, spin-polarised): 24 s (1,056 k-points) and 28 s (490 k-points) on 16 vCPUs."]}}